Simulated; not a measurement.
{"formula": "Ca3NiSi3", "space_group": "C2/m", "property": "electric field gradients and quadrupole couplings", "method": {"name": "r²SCAN", "program": "our DFT code", "known_error": "In our tests on 74 crystals, 83 quadrupole couplings of various elements lay typically 10% from the measured ones, and within 25% four times in five, though small ones can be far off."}, "notes": ["The gradients are for atoms at rest. Vzz is the tensor's principal value of largest size. A coupling is the size of eQVzz/h, for the isotope's tabulated quadrupole moment Q (Stone, IAEA, INDC(NDS)-0833, 2021). A site's number counts its element's sites in the structure's order.", "The gradient at Ni is less sure than the known error says. In our repeats of gradients over 0.3 × 10²¹ V/m² that passed our other checks, our DFT code's and VASP's sizes differed by over a quarter at 17 of 48 sites of Ni and 12 of 44 of Ir, against 4% of all others."], "caution": "Some of these results are doubtful; see the notes after them.", "structure": {"cell": {"a": 10.676, "b": 4.275, "c": 13.763, "beta": 110.9}, "sites": [["Ca", "4i", 0.0251, 0, 0.384], ["Ca", "4i", 0.1031, 0, 0.9204], ["Ca", "4i", 0.2466, 0, 0.2314], ["Ni", "4i", 0.258, 0, 0.5992], ["Si", "4i", 0.3389, 0, 0.4588], ["Si", "4i", 0.3991, 0, 0.9223], ["Si", "4i", 0.449, 0, 0.7618]], "relaxed_in": "r²SCAN", "starting_structure": "a calculated one from the Alexandria database"}, "values": {"sites": {"Ca1": {"Vzz_1e21_V_per_m2": -0.7, "asymmetry": 0.89, "Vzz_axis": "towards a neighbouring Ni", "isotope": "43Ca", "quadrupole_coupling_size_MHz": 0.688, "highest_NQR_line_MHz": 0.135}, "Ca2": {"Vzz_1e21_V_per_m2": -0.81, "asymmetry": 0.66, "Vzz_axis": "at 50° to its shortest bond (to Si)", "isotope": "43Ca", "quadrupole_coupling_size_MHz": 0.795, "highest_NQR_line_MHz": 0.162}, "Ca3": {"Vzz_1e21_V_per_m2": -1.26, "asymmetry": 0.43, "Vzz_axis": "towards a neighbouring Si", "isotope": "43Ca", "quadrupole_coupling_size_MHz": 1.25, "highest_NQR_line_MHz": 0.262}, "Ni": {"Vzz_1e21_V_per_m2": 2.19, "asymmetry": 0.04, "isotope": "61Ni", "quadrupole_coupling_size_MHz": 8.59, "highest_NQR_line_MHz": 4.3}, "Si1": {"Vzz_1e21_V_per_m2": 4.19, "asymmetry": 0.39}, "Si2": {"Vzz_1e21_V_per_m2": 2.95, "asymmetry": 0.62}, "Si3": {"Vzz_1e21_V_per_m2": 3.18, "asymmetry": 0.12}}}, "ground_state": {"method": "r²SCAN", "program": "our DFT code", "energy_above_hull_meV_per_atom": 47, "magnetic_order": "none"}, "notes_on_the_results": {"notes": ["At Ni, Si1, Si2 and Si3, a coarser mesh of k-points may change the gradient by up to a quarter, or by 0.04 × 10²¹ V/m² where it is small.", "Where the asymmetry is near 1, Vzz's sign and axis say little."]}, "run_times": {"this_property": ["Our DFT code, r²SCAN single point with electric field gradients, 2 runs (14 atoms): 17 s (400 k-points) and 32 s (735 k-points) on 16 vCPUs (AMD EPYC)."]}}